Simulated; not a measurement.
{"film": "amorphous Sn–Zn oxide (Sn:Zn = 1:2)", "defect": "a proton", "series": "Protons in whole cells of amorphous oxides, from film to film", "method": "Plane-wave PAW DFT in our DFT code, at the one k-point (¼, ¼, ¼) and at the film's own fixed lattice. r²SCAN found the structures, with the middle of a smooth cutoff at 330 eV in the searches and then at 540 eV. HSE06, DD-PBE0 and HISS are single points at those structures, at 510 eV. DD-PBE0 has 1/ε∞ = 0.269 of exact exchange, by the film's calculated ε∞, and HISS is a double range-separated hybrid. An even number of electrons was relaxed without spin, and then tested for a lower magnetic state in r²SCAN, but not in the hybrids. \"HSE06, relaxed\" has each structure converged again in HSE06. The search alone was at the k-point (½, ½, ½). A site is named by the metals about its O in the perfect film. The proton was relaxed from three starts on every O, and from more on the lower ones, with no anneal of the film. The hydride was relaxed in holes throughout the cell, and again about the lowest. A minimum or a hop wasn't kept if its atoms that move over 0.5 Å are 20 or more, and form a chain across the cell, and so join their own images. A glass can relax for good when it's disturbed. So at low or limiting minima the defect was undone and the film relaxed, and any gain of over 0.05 eV was added back there, and at each minimum that is nearer to that film than to the first. That test can miss a gain, so a low site may still owe some of its depth to one. It can also find a gain that a form hadn't taken, which puts that form too high. At −1, H was also searched throughout the cell as a hydroxyl beside two electrons that metals trap, mostly by drawing two metals together as the O between them made way, or by making room for a lone pair on any Sn, Sb or Ge. That search was at (¼, ¼, ¼), and passed over any form whose undoing left the glass itself lower. Each such form has its own correction for images. It had no hops, so how fast it arises is unknown. The table's energies are r²SCAN single points at 540 eV on the search's structures. An O's lowest minimum may also be one that the search for hops came upon, and the low sites were searched hardest. The cell's lowest were relaxed again at 540 eV. A formation energy has the Fermi level at the same method's conduction edge, with the atoms at rest, counts O from ½O₂ and H from ½H₂, and has Kumagai and Oba's correction for a charge's images, as the mean over the cell's converged structures at that charge. The level is the Fermi level at which the lowest forms that were found at the two charges tie, wherever they lie in the cell. It's counted from that edge, so one in the gap is negative. Lengths, charges and harmonic wavenumbers are r²SCAN's. A metal counts as bonded to O and to H within 2.6 and 2.35 Å for Sn and 2.5 and 2.25 Å for Zn. A bond to O is broken or made if it passes that by 0.15 Å on both sides.", "film's_making": "The film is modelled by 6 cubic and periodic cells of 154 atoms, with no surface and no hydrogen of their own. They're fully oxidised (Sn at +4, Zn at +2), so no cation dopes them, and they have no carriers. A learned potential cooled each from a melt, at 30 K/ps from 1,900 to 700 K, at no pressure. Its cations began mixed at random, and cells so small can't show whether they would separate. 1 more of this film's cells was dropped for beginning to crystallise. r²SCAN relaxed the cells to zero pressure, though a cube keeps a shear stress, mostly of 1 to 2 GPa, and aged them: it put a vacancy (neutral, and +2) or a proton at each O, or a hydride beside each metal atom, relaxed, undid that and relaxed again, and kept forms that were over 0.04 eV lower with no O–O or metal–metal bond. A wider search can still find lower ones. A sputtered or ALD film isn't made so, and its structure may differ.", "known_errors": "The following tests are of the same methods in amorphous In–Ga–Zn oxides, and not in this film. In six cells of different compositions, r²SCAN's search for the proton went on with more starts at every O and about 70% more hops, which lowered the lowest site in one, by 0.06 eV. An anneal by a learned potential, of 32 ps at up to 900 K, then led to a deeper site in two, by 0.12 and 0.18 eV (9 and 15% of the long-range barrier), or in all six, by up to 0.5, if changes that span the cell count. None of those cells was of lowered density. Some of a site's depth in a hybrid may be a gain of the film's that r²SCAN lacks. The remaining tests were of defects at single sites in such films. Forms in five compositions were relaxed again in cells eight times as large, in r²SCAN at the lower cutoff and with no new search. Some bare vacancies then gave their electrons to the band, and fell by 0.4 to 1.5 eV (30% of r²SCAN's gap or more), so the small cell can hold forms that a film wouldn't. They were all three neutral ones whose filled level lay within 0.3 eV of the conduction edge, three of 13 from there to 0.7, and seven of nine at +1 within 0.6, but none of 13 deeper forms. With electrons kept at the defect, 39 levels moved by 0.05 eV (root mean square; 4% of that gap), and 81 formation energies by 0.06, but 20 others, in which more than five atoms move over 0.5 Å, by 0.18 (15%). At the same structures, 16 r²SCAN levels differed in VASP by 0.04 eV, and 40 formation energies by 0.07 (root mean squares; 3 and 5% of the gap). From each method's conduction edge, 29 levels lay on average 0.57 eV higher in r²SCAN than in the RPA with G₀W₀'s edge, and 0.40 higher in HSE06 (19 and 14% of G₀W₀'s gap). DD-PBE0's and HISS's differed from the RPA's by 2 and 5% of it (root mean squares), though their gaps are 17% wider. Those tests were made before the hydroxyl was searched at −1. With about twice the starts its energy stayed within 0.05 eV at 17 of 24 sites, fell at six, by up to 0.3 eV (about 25% of r²SCAN's gap), and rose at one, by 0.4. A site then also starts from the whole cell's other minima, which lowered about one in eight, by a median of 0.3 eV and up to 1.2. Others may be missed by as much. In cells eight times as large, 20 forms with two electrons trapped beside one H were relaxed again too. Five of the nine whose filled level lay over r²SCAN's conduction edge or within 0.3 eV of it gave them to the band, but none of 11 deeper ones. With their electrons kept, their levels moved by 0.05 eV (root mean square; 3% of r²SCAN's gap). With the hydroxyl, 13 r²SCAN levels differed in VASP by 0.02 eV (2% of the gap), and 11 lay on average 0.57 eV over the RPA's, HSE06's 0.36 over, DD-PBE0's 0.04 under and HISS's 0.06 over (19, 12, 1 and 2% of G₀W₀'s gap). The correction for images puts its whole charge at the H, which by a model of two point charges lowers its level by about 0.02 eV.", "lab_check": "Nothing that this method gives for defects in this film has been checked against measurements. Against six measured amorphous oxides with Sn or Mg, HSE06's gaps were on average 31% too narrow, and HISS's and DD-PBE0's 12 and 15% off (root mean squares). What follows is of the same method in oxides of In, Ga and Zn alone. We found no measured thermodynamic level or formation energy of this defect in an amorphous film, so those and their trends with composition are unchecked. r²SCAN and HSE06 make H a shallow donor in crystalline ZnO, In₂O₃ and β-Ga₂O₃, as H or muonium is observed to be, while DD-PBE0 and HISS put its (+1/−1) level 0.3 eV under β-Ga₂O₃'s conduction edge. In dense amorphous InGaZnO₄ each method makes the lowest H⁺ stabler than the lowest H⁻ up to the conduction edge, in all eight cells, and in HSE06 no neutral atom was stable at any of 58 sites, as measured carriers and muons imply. A hydroxyl beside two trapped electrons, which was searched after that check, is stabler than the cell's lowest H⁺ at the edge in one of them in DD-PBE0 and HISS, and in none in r²SCAN or HSE06. With no bar set, H⁻'s filled level there (at the 50 or so sites where it stood out from the valence band) was on average 27% shallower in HSE06 than a measured state that grows with H but may be OH's, and 3 to 6% deeper in HISS and DD-PBE0. Five of hydrogen's harmonic wavenumbers in crystalline ZnO and In₂O₃ were 5.3% from measured ones in r²SCAN (root mean square, with the stretches' anharmonicity taken out), which just misses our bar of 5%. HSE06's gap of amorphous InGaZnO₄ is 21% under measured ones, and DD-PBE0's and HISS's are 8 to 9% over.", "cell": {"name": "cell 5", "atoms": "Sn22 Zn44 O88", "side_Å": 12.62, "film's_density_g/cm³": 5.98, "defects_per_cm³": "5e+20"}, "table_in_r²SCAN": {"columns": "the O and its metals; and at its lowest minimum, H's distances to that O and to the next in Å, the furthest move of an atom of the film in Å, and the energy. Energies are in eV, over the table's lowest.", "rows": ["66 SnZn2 0.986 1.95 0.4 0.42", "67 SnZn2 0.976 2.29 0.4 0.64", "68 SnZn3 0.991 1.67 0.9 0.45", "69 Sn2Zn2 0.992 1.77 1.7 0.54", "70 Sn2Zn 1.018 1.57 0.8 0.48", "71 SnZn3 0.974 2.42 0.7 0.88", "72 SnZn3 1.007 1.66 0.9 0.98", "73 Sn2Zn 0.994 1.67 0.4 0.63", "74 Sn2Zn2 0.977 2.01 0.6 1.42", "75 Sn3 0.971 2.51 0.3 1.27", "76 Sn2Zn2 1.000 1.79 0.4 1.50", "77 SnZn3 0.974 2.35 0.6 1.01", "78 Sn2Zn 0.985 2.02 0.5 0.88", "79 SnZn2 0.981 2.26 0.2 0.98", "80 SnZn2 0.972 2.13 1.0 0.62", "81 Sn2Zn 0.995 1.81 0.3 0.58", "82 SnZn3 0.971 2.17 1.6 1.07", "83 SnZn2 1.039 1.50 1.7 0.25", "84 SnZn3 0.973 2.31 1.3 1.00", "85 SnZn3 0.988 1.82 0.9 0.70", "86 Sn2Zn 0.968 2.38 1.2 0.44", "87 SnZn3 0.992 1.71 0.6 1.56", "88 Sn3Zn 0.993 1.65 1.1 0.93", "89 Sn2Zn 0.970 2.45 0.2 0.99", "90 SnZn2 0.986 1.94 1.0 0.13", "91 Sn2Zn 0.967 2.08 0.5 0.40", "92 SnZn3 0.970 2.27 0.9 1.00", "93 SnZn2 1.061 1.42 0.2 0.43", "94 Sn3 0.996 1.72 0.2 1.04", "95 SnZn2 1.027 1.49 1.6 0.89", "97 Sn2Zn 0.992 1.76 0.4 1.06", "98 Sn2Zn 0.989 1.88 1.0 0.55", "99 SnZn2 0.983 1.96 0.5 0.90", "100 SnZn3 0.976 2.25 1.1 0.58", "101 SnZn2 0.970 2.69 0.6 0.88", "102 Sn2Zn 0.973 2.33 0.3 1.04", "103 SnZn2 0.981 2.09 0.4 0.51", "104 SnZn2 0.985 1.86 0.7 0.24", "105 Sn2Zn 1.018 1.55 1.4 0.41", "106 Sn2Zn 0.977 2.14 1.3 1.32", "107 Sn2Zn 0.986 2.06 0.4 0.50", "108 SnZn2 0.990 1.83 0.4 0.73", "109 Sn2Zn 0.976 2.10 1.3 0.92", "110 Sn2Zn 1.019 1.54 0.4 0.75", "111 SnZn2 0.975 2.28 0.2 0.55", "112 SnZn2 0.970 2.59 0.3 0.57", "113 SnZn2 0.988 1.79 0.5 0.22", "114 SnZn3 1.001 1.65 0.6 0.55", "115 Sn2Zn2 0.971 2.38 0.5 0.84", "116 Zn3 0.968 2.18 0.3 0.54", "117 SnZn2 1.005 1.57 1.1 0.43", "118 SnZn2 0.984 1.80 0.7 0.11", "119 SnZn2 0.987 2.06 0.5 0.84", "120 SnZn3 0.977 2.02 0.5 1.82", "121 SnZn3 0.968 2.26 1.4 0.42", "122 Sn2Zn2 0.991 1.72 0.5 1.01", "123 SnZn3 0.966 2.40 1.2 0.42", "124 SnZn2 1.040 1.45 1.5 0.55", "125 SnZn2 0.996 1.83 0.3 0.60", "126 SnZn3 0.980 1.77 1.2 0.74", "127 Sn3 1.010 1.69 0.5 1.10", "128 SnZn3 1.003 1.67 1.5 0.21", "129 Sn2Zn 0.983 1.91 0.3 0.74", "130 Sn2Zn 1.045 1.49 0.9 0.57", "131 Sn2Zn 1.058 1.45 0.3 0.88", "132 SnZn3 0.972 2.35 1.4 0.92", "133 SnZn3 0.991 1.86 1.0 0.52", "134 SnZn2 0.976 2.12 0.6 0.80", "135 SnZn2 1.046 1.52 0.8 0.52", "136 Zn4 1.021 1.58 0.4 0.94", "137 SnZn2 0.978 2.23 0.2 0.34", "138 SnZn3 1.007 1.73 1.2 0.91", "139 SnZn2 1.030 1.61 1.1 0.36", "140 SnZn2 1.035 1.49 0.2 0.40", "141 SnZn2 1.002 1.68 0.2 1.06", "142 Sn2Zn 1.017 1.63 0.3 0.88", "143 Sn2 0.975 2.32 0.2 1.12", "144 Zn3 0.989 1.80 0.3 0.00", "145 SnZn3 0.968 2.35 1.5 0.51", "146 SnZn3 1.050 1.44 0.5 1.05", "147 Sn2Zn2 0.984 2.15 0.7 1.36", "148 SnZn2 0.982 2.03 1.2 0.49", "149 SnZn3 0.980 2.07 0.7 0.33", "150 SnZn2 0.982 1.93 0.2 0.76", "151 Zn4 0.984 1.77 1.4 0.57", "152 SnZn3 0.976 2.14 1.8 0.36", "153 SnZn2 0.987 1.84 0.7 0.23"], "mean_eV": 0.72, "standard_deviation_eV": 0.35, "mean_by_metals_eV": {"SnZn2": "0.55 at 30 sites", "Sn2Zn": "0.74 at 19 sites", "SnZn3": "0.78 at 23 sites", "Sn2Zn2": "1.11 at 6 sites", "Sn3": "1.14 at 3 sites"}}, "O_on_which_no_minimum_was_kept": {"SnZn2": 1}, "cell's_gap_eV": {"r²SCAN": 1.12, "HSE06": 2.26, "DD-PBE0": 3.14, "HISS": 3.18, "HSE06, relaxed": 2.33}, "lowest_at_charge_+1": [{"site": "O 144 (Zn3)", "its_metals_in_the_perfect_film_(and_how_many_O_each_has)": "Zn at 1.87 Å (4 O), Zn at 1.89 Å (4 O), Zn at 1.89 Å (4 O)", "hydrogen_is": "a hydroxyl", "hydrogen": [{"nearest_O_Å": 0.989, "next_O_Å": 1.79, "between_those_O_Å": 2.75, "nearest_O's_metals": "Zn at 2.02 Å (4 O), Zn at 2.03 Å (4 O), Zn at 2.07 Å (4 O)", "Bader_charge_e": 0.61}], "H's_wavenumbers_cm⁻¹": [3276, 1088, 997], "film's_change": {"furthest_move": "O by 0.32 Å"}, "atoms_within_3.5_Å_xyz": "H 0.00 0.00 0.00; O 0.62 0.63 0.45; O -0.59 -1.42 -0.93; Zn 1.37 -0.92 1.60; Zn -0.68 1.80 1.48; Zn 1.30 1.77 -1.08; Zn -1.07 -0.11 -2.33; O -0.35 1.67 -2.04; O -0.53 -1.27 2.29; O -2.47 1.09 0.96; Sn 1.01 -2.56 -1.23; O 1.90 -2.44 0.58; Zn -2.40 -2.30 -0.63; Zn -2.42 -0.17 2.52", "formation_energy_eV": {"r²SCAN": -1.21, "HSE06": -1.04, "DD-PBE0": -0.67, "HISS": -0.71, "HSE06, relaxed": -1.0}}, {"site": "O 118 (SnZn2)", "its_metals_in_the_perfect_film_(and_how_many_O_each_has)": "Zn at 1.95 Å (4 O), Zn at 1.95 Å (4 O), Sn at 2.00 Å (5 O)", "hydrogen_is": "a hydroxyl", "hydrogen": [{"nearest_O_Å": 0.984, "next_O_Å": 1.8, "between_those_O_Å": 2.77, "nearest_O's_metals": "Zn at 2.04 Å (4 O), Sn at 2.08 Å (5 O)", "Bader_charge_e": 0.61}], "H's_wavenumbers_cm⁻¹": [3359, 1089, 860], "film's_change": {"furthest_move": "Zn by 0.67 Å", "move_over_0.5_Å": "1 Zn", "bonds_broken": "1 Zn–O", "bonds_made": "1 Zn–O"}, "atoms_within_3.5_Å_xyz": "H 0.00 0.00 0.00; O 0.79 0.32 0.48; O -1.24 -0.64 -1.13; Zn 1.42 -1.20 1.68; Sn 2.33 0.25 -0.92; O 0.98 0.44 -2.38; Zn -2.63 -0.69 0.18; O -0.96 2.40 -0.90; Sn -1.12 0.93 -2.43; O 0.36 -2.67 0.98; Zn -0.16 2.93 0.80; Zn -0.80 -2.29 -1.92; O -0.59 2.01 2.46; O 3.10 -0.90 0.60; Zn -1.90 0.68 2.76; O -0.81 -1.02 3.20", "formation_energy_eV": {"r²SCAN": -1.1, "HSE06": -0.9, "DD-PBE0": -0.53, "HISS": -0.58, "HSE06, relaxed": -0.86}}], "lowest_H⁻_at_charge_−1,_from_158_starts": [{"hydrogen_is": "H on metal", "hydrogen": [{"nearest_O_Å": 2.693, "its_metals": "Zn at 1.75 Å (3 O), Sn at 1.97 Å (5 O)", "Bader_charge_e": -0.44}], "H's_wavenumbers_cm⁻¹": [1232, 932, 735], "film's_change": {"furthest_move": "Zn by 0.62 Å", "move_over_0.5_Å": "1 Zn"}, "atoms_within_3.5_Å_xyz": "H 0.00 0.00 0.00; Zn -1.64 -0.49 -0.37; Sn 0.80 1.76 0.35; O -1.24 -0.36 -2.36; O -0.45 2.40 -1.16; O -0.98 -0.95 2.34; O 1.75 0.76 1.94; O -0.48 2.19 1.86; O 1.56 -2.37 0.71; O -2.77 1.02 -0.08; Zn -0.01 0.65 2.95; Zn -0.12 -2.53 1.66; Zn 0.07 1.24 -2.79; O 2.64 1.58 -0.49; Zn 2.34 -1.07 1.93", "formation_energy_eV": {"r²SCAN": 0.55, "HSE06": 0.46, "DD-PBE0": 0.09, "HISS": 0.21, "HSE06, relaxed": 0.4}}, {"hydrogen_is": "H on metal", "hydrogen": [{"nearest_O_Å": 2.586, "its_metals": "Zn at 1.64 Å (3 O), Zn at 1.70 Å (3 O)", "Bader_charge_e": -0.42}], "H's_wavenumbers_cm⁻¹": [1520, 1191, 522], "film's_change": {"furthest_move": "Zn by 0.81 Å", "move_over_0.5_Å": "1 Zn and 1 O", "bonds_broken": "1 Zn–O"}, "atoms_within_3.5_Å_xyz": "H 0.00 0.00 0.00; Zn -1.57 0.20 -0.44; Zn -0.07 -1.28 1.11; O -1.02 0.38 -2.34; O -0.72 -0.19 2.55; O 1.82 -1.77 0.89; Sn 1.15 2.68 0.51; O -0.18 2.92 -0.98; O -2.58 1.74 0.00; O 1.98 1.46 1.98; O -2.90 -1.28 -0.04; O -0.82 -3.03 0.55; Zn 2.53 -0.42 2.09; Zn 0.33 1.95 -2.70; Zn 0.25 1.41 3.06", "formation_energy_eV": {"r²SCAN": 0.65, "HSE06": 0.52, "DD-PBE0": 0.13, "HISS": 0.13, "HSE06, relaxed": 0.46}}], "level_(+1/−1)_with_H⁻_alone_at_−1,_from_the_conduction_edge_eV": {"r²SCAN": 0.88, "HSE06": 0.75, "DD-PBE0": 0.38, "HISS": 0.42, "HSE06, relaxed": 0.7}, "methods_agree_on_its_sign": true, "lowest_hydroxyls_beside_two_trapped_electrons_at_charge_−1,_from_397_starts": [{"hydrogen_is": "a hydroxyl", "hydrogen": [{"nearest_O_Å": 1.008, "next_O_Å": 1.59, "between_those_O_Å": 2.57, "nearest_O's_metals": "Sn at 2.08 Å (6 O), Sn at 2.13 Å (5 O)", "Bader_charge_e": 0.63}], "trapped_electrons": {"of_the_highest_filled_level": "Sn with 3 O has 32% (and gains 1.04 e)"}, "H's_wavenumbers_cm⁻¹": [2868, 1142, 1055], "film's_change": {"furthest_move": "O by 2.34 Å", "move_over_0.5_Å": "6 O, 4 Zn and 1 Sn", "bonds_broken": "2 Sn–O and 4 Zn–O", "bonds_made": "2 Sn–O and 6 Zn–O"}, "atoms_within_3.5_Å_xyz": "H 0.00 0.00 0.00; O -1.00 -0.04 0.14; O 1.48 0.52 -0.26; Sn -1.49 1.86 0.84; O -0.15 -2.33 1.00; Sn -1.69 -1.31 1.71; Zn 0.92 1.79 -1.88; Zn 2.37 -0.95 -1.14; O 0.32 2.16 1.75; O -0.81 2.49 -1.05; Zn -0.56 -2.64 -0.86; O 0.86 -1.89 -1.98; Sn 2.19 1.10 1.53; O -2.22 0.56 2.35", "formation_energy_eV": {"r²SCAN": -0.64, "HSE06": -0.85, "DD-PBE0": -1.23, "HISS": -1.08, "HSE06, relaxed": -0.9}, "notes": ["The film doesn't go back once this form is undone, but in r²SCAN stays 0.42 eV over where it began, which could hide a gain of its own."]}, {"hydrogen_is": "a hydroxyl", "hydrogen": [{"nearest_O_Å": 0.976, "next_O_Å": 1.81, "between_those_O_Å": 2.73, "nearest_O's_metals": "Zn at 1.94 Å (4 O), Sn at 2.09 Å (6 O)", "Bader_charge_e": 0.62}], "trapped_electrons": {"of_the_highest_filled_level": "Sn with 4 O has 18% (and gains 0.87 e), Zn with 3 O has 14% (and gains 0.28 e)", "closest_of_those_metals": "Sn–Zn at 2.63 Å, against 3.25 in the perfect film"}, "H's_wavenumbers_cm⁻¹": [3475, 1070, 651], "film's_change": {"furthest_move": "O by 3.45 Å", "move_over_0.5_Å": "1 O", "bonds_broken": "1 Sn–O and 2 Zn–O", "bonds_made": "1 Sn–O and 3 Zn–O"}, "atoms_within_3.5_Å_xyz": "H 0.00 0.00 0.00; O -0.66 0.71 -0.08; O 0.82 -1.41 0.77; Zn -0.85 -1.69 1.75; Zn -2.54 0.31 -0.38; Sn 0.04 2.62 0.41; Zn 1.64 -0.20 2.09; O 1.07 1.64 1.98; O 1.65 2.36 -0.74; O -1.69 -0.12 2.46; O -2.03 0.49 -2.37; Sn 2.39 -2.33 -0.01; Zn -0.69 1.47 3.01", "formation_energy_eV": {"r²SCAN": -0.59, "HSE06": -0.87, "DD-PBE0": -1.26, "HISS": -1.18, "HSE06, relaxed": -0.92}, "notes": ["The film doesn't go back once this form is undone, but in r²SCAN stays 1.29 eV over where it began, which could hide a gain of its own."]}], "that_level_with_the_lower_of_H⁻_and_a_hydroxyl_beside_two_trapped_electrons_eV": {"r²SCAN": 0.29, "HSE06": 0.09, "DD-PBE0": -0.29, "HISS": -0.24, "HSE06, relaxed": 0.04}, "methods_agree_on_that_one's_sign": false, "notes": ["The defect was undone at 44 minima of charge +1, and the film gained under 0.05 eV at each."], "run_times": ["rough r²SCAN relaxations of a search, in our DFT code, 176 runs (154 to 155 atoms): 105 to 2,370 s each on 4 vCPUs (AMD EPYC, AMD EPYC 9755, Intel Xeon).", "r²SCAN single points at the search's sites, with the search for lower states, in our DFT code, 4 runs (155 atoms): 54 to 107 s each on one H100.", "r²SCAN relaxation and single point, in our DFT code, 14 runs (154 to 155 atoms): 141 to 729 s each on 8 vCPUs (AMD EPYC, Intel Xeon).", "single points in HSE06, DD-PBE0, HISS, with the search for lower states, in our DFT code, 22 runs (154 to 155 atoms): 35 to 63 s each on one H100.", "HSE06 relaxation and single point, in our DFT code, 12 runs (154 to 155 atoms): 20 to 29 s each on one H100.", "single points in r²SCAN, HSE06, DD-PBE0, HISS, with the search for lower states, in our DFT code (154 atoms): 103 s on one H100.", "single points in HSE06, with the search for lower states, in our DFT code (154 atoms): 34 s on one H100.", "the whole cell's rough r²SCAN force constants, by finite differences, in our DFT code, 16 runs (155 atoms): 106 to 136 s each on one H100.", "r²SCAN saddle search and single point, in our DFT code, 10 runs (155 atoms): 168 to 691 s each on 8 vCPUs (AMD EPYC, AMD EPYC 9755, Intel Xeon).", "HSE06 saddle search and single point, in our DFT code, 10 runs (155 atoms): 25 to 66 s each on one H100.", "the molecule H₂ in each method, in our DFT code (2 atoms): 237 s on 8 vCPUs (Intel Xeon).", "r²SCAN force constants by finite differences, in our DFT code, 10 runs (155 atoms): 207 to 813 s each on 8 vCPUs (AMD EPYC, AMD EPYC 9755, Intel Xeon)."]}